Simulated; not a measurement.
{"formula": "NiScIO6", "space_group": "P-31c", "property": "magnetic ground state among collinear orders", "method": {"name": "r²SCAN", "program": "dft", "known_error": "On insulators without a U in our tests, it told rightly whether a magnet has a net moment or is an antiferromagnet in 124 of 135, missed measured ordered moments by 0.4 μB on average, and gave an order to 9 of 22 that really have none. Its competing phases and elements may have used any of our builds. Put on one zero, their energies agreed within 0.13 meV per atom in nine of ten, but about one magnetic run in fifty ended in another state."}, "notes": ["The moments are spins alone, and a site's is that within a sphere whose radius is about 0.4 of its atom's shortest bond.", "The values with spin–orbit coupling rest on a further run, with no atom moved and the spins started along c. All the others leave it out."], "caution": "Some of these results are doubtful; see the notes after them.", "values": {"magnetic_order": "antiferromagnetic", "kind_of_order_is_decided_in_this_method": true, "net_moment_μB_per_formula_unit": 0.0, "site_moments_μB": {"Ni": [1.7, -1.7]}, "with_spin_orbit": {"sizes_of_spin_moments_μB": {"Ni": 1.7}}, "without_it_on_the_same_k_points": {"sizes_of_spin_moments_μB": {"Ni": 1.7}}, "list_of_orders": [{"order": "the ground state's order (spins opposed in all of the Ni–Ni pairs at 4.35 Å and none at 5.20 Å)", "energy_meV_per_magnetic_atom": -8.7}, {"order": "spins opposed in none of the Ni–Ni pairs at 4.35 Å and 2/3 at 5.20 Å", "energy_meV_per_magnetic_atom": -5.8}, {"order": "spins opposed in half of the Ni–Ni pairs at 4.35 Å and none at 5.20 Å", "energy_meV_per_magnetic_atom": -4.4}, {"order": "spins opposed in half of the Ni–Ni pairs at 4.35 Å and 2/3 at 5.20 Å", "energy_meV_per_magnetic_atom": -4.2}, {"order": "parallel spins", "energy_meV_per_magnetic_atom": 0}]}, "structure": {"cell": {"a": 5.195, "c": 8.692}, "sites": [["Ni", "2b", 0, 0, 0], ["Sc", "2c", "1/3", "2/3", 0.25], ["I", "2d", "2/3", "1/3", 0.25], ["O", "12i", 0.0308, 0.3638, 0.6299]], "relaxed_in": "r²SCAN", "starting_structure": "a calculated one from the Alexandria database"}, "ground_state": {"method": "r²SCAN", "program": "dft", "energy_above_hull_meV_per_atom": 96}, "notes_on_the_results": {"notes": ["By their coarse meshes of k-points, the list's energies can be several meV off.", "Spins are opposed in all of the Ni–Ni pairs at 4.35 Å and in none at 5.20 Å. The spins form alternating (001) layers, 4.3 Å apart.", "This is the lowest state found from eight collinear starts. The list's distances and energies, per Ni, are from rougher runs with fewer k-points, on the structure relaxed from parallel spins. With the full k-points, and relaxed only where that promised a gain, this state lies 8.7 meV per Ni below parallel spins. Relaxing this order promised next to no gain, so its structure is the one to which the parallel start relaxed. The list leaves out further states, from −2.7 up.", "Without a U, the gap in r²SCAN of a compound with moments on an open d shell can be several times too narrow."]}}